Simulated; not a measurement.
{"material": "amorphous La₀.₇Zn₀.₃O₁.₁₆N₀.₁₃ on GaN", "family": "amorphous insulators on GaN and silicon carbide", "design": {"channel": "GaN", "host": "La", "guest": "Zn", "share": 0.3, "nitrogen": 0.1}, "what": "one cell of amorphous La₀.₇Zn₀.₃O₁.₁₆N₀.₁₃", "formula": "La30Zn13N6O49", "method": "Quenched from the melt with the learned potential PET-MAD, which also gave the vibrations, and relaxed with its cell in r²SCAN (our DFT code). The gap with vibrations is from one snapshot, so its difference from the gap at rest is noisy. A gap is at Γ. It passes over one filled level for every 20 anions, and up to as many empty ones that are spread over fewer than ten atoms. The optical permittivity is from r²SCAN in VASP.", "check_against_measurements": {"summary": "Barriers for holes were compared with 18 photoemission values from three groups, mostly of simple oxides on GaN. A change of insulator within one group's values was 0.63 eV off, against 1.03 eV for predicting no change, but among the metal oxides alone it was hardly better than predicting no change. Barriers for electrons failed the same check (1.6 eV off, no better than no change), and oxynitrides, the interface's own dipole and the other properties are unchecked.", "properties": {"barrier for holes": {"bar": "missed, with an error in a change of 0.63 eV, where 0.5 was allowed and predicting no change gives 1.03", "least_change_taken_as_resolved": "0.65 eV"}}, "failed": {"barrier for electrons": "an error in a change of 1.63 eV, against a bar of 0.50 and 1.60 for predicting no change"}}, "known_limit": "Against 12 measured cases on GaN and SiC, ten of this method's conduction edges were within about 0.8 eV, as often high as low. MgO's was about 3 eV too low, and that of an oxide of Al and Ti 1.5 eV too high. So a change in the barrier for electrons between insulators was no better than predicting none.", "caveats": ["By our own rule, a cell is partly crystallised if its cations' strongest Bragg peak is over half a perfect crystal's. Glassy ones have 0.15 to 0.4 of it, and some lie between.", "The hybrid's gaps of these glasses can miss those of real films by about 2 eV either way. Silica's is 9.9 eV against a measured 8.9 (Afanas'ev and Stesmans, 2000), and MgO's barriers on GaN are 2.3 eV for holes and 0.1 for electrons, against a measured 1.2 and 2.8 (Supardan and colleagues, 2019)."], "quench_ps": 13.8, "partly_crystallised": false, "density_g_cm3": 5.683, "optical_permittivity_zz": 4.205, "gap_ev": {"r2scan": 2.543, "hse06": 3.398, "dielectric_dependent_pbe0": 4.034, "dielectric_dependent_pbe0_with_vibrations": 3.826}, "cations": {"La": {"anions_around": 6.0, "median_bond_angstrom": 2.457}, "Zn": {"anions_around": 3.615, "median_bond_angstrom": 1.976}}, "largest_force_left_ev_angstrom": 0.051, "structure_from_learned_potential": {"lattice_angstrom": [[11.97, 0.0, 0.0], [0.0, 11.97, 0.0], [0.0, 0.0, 11.97]], "sites_fractional": [["La", 0.9543, 0.4237, 0.2218], ["La", 0.1106, 0.7031, 0.1686], ["La", 0.6047, 0.4206, 0.3579], ["La", 0.3977, 0.0795, 0.8095], ["La", 0.459, 0.2129, 0.083], ["O", 0.2751, 0.4493, 0.6629], ["O", 0.4425, 0.0254, 0.1546], ["La", 0.7149, 0.5526, 0.6633], ["O", 0.3965, 0.7158, 0.6247], ["O", 0.211, 0.0782, 0.7712], ["N", 0.4644, 0.7779, 0.0973], ["O", 0.0665, 0.8784, 0.1698], ["O", 0.6248, 0.0488, 0.3823], ["La", 0.7552, 0.1738, 0.3004], ["O", 0.4201, 0.2697, 0.7424], ["O", 0.5308, 0.5199, 0.7267], ["O", 0.4166, 0.8849, 0.8798], ["O", 0.5287, 0.8104, 0.4369], ["Zn", 0.1874, 0.6131, 0.8767], ["O", 0.6743, 0.9298, 0.1021], ["Zn", 0.7636, 0.6194, 0.2202], ["O", 0.9481, 0.7546, 0.0036], ["La", 0.902, 0.3309, 0.5178], ["O", 0.1518, 0.0672, 0.0541], ["La", 0.915, 0.1021, 0.7336], ["O", 0.4766, 0.5778, 0.2991], ["La", 0.9721, 0.4428, 0.8268], ["La", 0.7185, 0.4074, 0.0524], ["O", 0.0396, 0.4032, 0.6427], ["O", 0.5836, 0.2629, 0.2303], ["Zn", 0.5912, 0.6994, 0.0675], ["O", 0.5359, 0.0847, 0.9483], ["N", 0.1631, 0.92, 0.5332], ["Zn", 0.1452, 0.9642, 0.6816], ["N", 0.897, 0.6945, 0.5515], ["La", 0.9155, 0.7513, 0.7393], ["La", 0.1525, 0.2584, 0.98], ["Zn", 0.9222, 0.6331, 0.4097], ["O", 0.3563, 0.6283, 0.8765], ["O", 0.0145, 0.171, 0.5747], ["La", 0.4584, 0.1606, 0.3754], ["O", 0.3636, 0.9853, 0.3767], ["O", 0.175, 0.4467, 0.9051], ["Zn", 0.6784, 0.0787, 0.5484], ["La", 0.7315, 0.0862, 0.9951], ["La", 0.629, 0.2748, 0.7515], ["La", 0.4094, 0.5273, 0.5496], ["La", 0.0749, 0.91, 0.9587], ["O", 0.6857, 0.7509, 0.6906], ["O", 0.6321, 0.5696, 0.4899], ["La", 0.1779, 0.2686, 0.3434], ["O", 0.7127, 0.7535, 0.3028], ["O", 0.7507, 0.1447, 0.8156], ["O", 0.9321, 0.6482, 0.2485], ["O", 0.3337, 0.2401, 0.9418], ["O", 0.0249, 0.2452, 0.8294], ["La", 0.1119, 0.5675, 0.5778], ["La", 0.32, 0.7999, 0.4666], ["Zn", 0.4167, 0.2456, 0.5878], ["N", 0.8155, 0.0002, 0.5645], ["O", 0.5498, 0.1383, 0.616], ["O", 0.2693, 0.7731, 0.2606], ["O", 0.189, 0.7417, 0.993], ["O", 0.5788, 0.3382, 0.9403], ["La", 0.9869, 0.0085, 0.4533], ["Zn", 0.8525, 0.6271, 0.9802], ["La", 0.1738, 0.2629, 0.674], ["Zn", 0.248, 0.0476, 0.4879], ["O", 0.0099, 0.9285, 0.7709], ["O", 0.8137, 0.2259, 0.11], ["O", 0.8374, 0.5922, 0.8181], ["Zn", 0.5, 0.935, 0.0223], ["N", 0.2814, 0.2006, 0.5056], ["O", 0.1232, 0.0864, 0.3185], ["O", 0.0711, 0.6318, 0.7646], ["O", 0.9058, 0.9987, 0.0219], ["O", 0.4697, 0.3485, 0.4732], ["La", 0.4959, 0.7291, 0.7713], ["La", 0.5584, 0.9071, 0.2691], ["La", 0.2548, 0.9824, 0.2106], ["Zn", 0.5819, 0.6726, 0.376], ["O", 0.723, 0.2869, 0.4505], ["O", 0.9073, 0.4635, 0.0213], ["O", 0.8768, 0.0029, 0.2823], ["O", 0.7639, 0.4542, 0.2453], ["N", 0.7137, 0.6152, 0.0634], ["O", 0.325, 0.2117, 0.2414], ["La", 0.7268, 0.8213, 0.5168], ["La", 0.9906, 0.1152, 0.1653], ["O", 0.7944, 0.3723, 0.6951], ["La", 0.3787, 0.4324, 0.8428], ["Zn", 0.3499, 0.7583, 0.9808], ["La", 0.8489, 0.8484, 0.1544], ["Zn", 0.3999, 0.6884, 0.219], ["O", 0.9414, 0.2509, 0.3344], ["O", 0.0933, 0.3014, 0.1618], ["O", 0.001, 0.4802, 0.4118], ["O", 0.2551, 0.6118, 0.4647]]}, "structure_after_r2scan": {"lattice_angstrom": [[12.244, -0.095, -0.255], [-0.095, 11.924, 0.18], [-0.255, 0.18, 11.788]], "sites_fractional": [["La", 0.9469, 0.4209, 0.238], ["La", 0.1037, 0.707, 0.1599], ["La", 0.6027, 0.4009, 0.3489], ["La", 0.4182, 0.0632, 0.7686], ["La", 0.4597, 0.1979, 0.0902], ["O", 0.2857, 0.4309, 0.6389], ["O", 0.4168, 0.0077, 0.1365], ["La", 0.7177, 0.5708, 0.6589], ["O", 0.383, 0.7103, 0.611], ["O", 0.228, 0.0724, 0.7828], ["N", 0.4701, 0.7737, 0.089], ["O", 0.0692, 0.8887, 0.1741], ["O", 0.6262, 0.0112, 0.4051], ["La", 0.7478, 0.1427, 0.3041], ["O", 0.4305, 0.265, 0.7533], ["O", 0.532, 0.5225, 0.7206], ["O", 0.4086, 0.8762, 0.8569], ["O", 0.4797, 0.757, 0.3806], ["Zn", 0.1885, 0.6203, 0.8688], ["O", 0.6901, 0.9865, 0.1508], ["Zn", 0.7686, 0.6229, 0.2116], ["O", 0.9555, 0.7656, 0.0131], ["La", 0.8941, 0.3266, 0.5266], ["O", 0.1475, 0.0911, 0.0645], ["La", 0.9102, 0.0947, 0.7538], ["O", 0.4886, 0.551, 0.2732], ["La", 0.9718, 0.4468, 0.8218], ["La", 0.7331, 0.4156, 0.0427], ["O", 0.0407, 0.3961, 0.6456], ["O", 0.5775, 0.2299, 0.2497], ["Zn", 0.5928, 0.6974, 0.0593], ["O", 0.5258, 0.0732, 0.9398], ["N", 0.1571, 0.9131, 0.5414], ["Zn", 0.1592, 0.9599, 0.6926], ["N", 0.8711, 0.6998, 0.5471], ["La", 0.9445, 0.7579, 0.7218], ["La", 0.1624, 0.2853, 0.0007], ["Zn", 0.9122, 0.6385, 0.4132], ["O", 0.3531, 0.6258, 0.8737], ["O", 0.0077, 0.1697, 0.5949], ["La", 0.4741, 0.1427, 0.4279], ["O", 0.364, 0.98, 0.3934], ["O", 0.1698, 0.4523, 0.884], ["Zn", 0.6964, 0.0868, 0.5642], ["La", 0.7193, 0.11, 0.9912], ["La", 0.6283, 0.2798, 0.7341], ["La", 0.4271, 0.544, 0.5206], ["La", 0.076, 0.9293, 0.9684], ["O", 0.6545, 0.7569, 0.6671], ["O", 0.6297, 0.5523, 0.4784], ["La", 0.2136, 0.2761, 0.3479], ["O", 0.7077, 0.7574, 0.2914], ["O", 0.7419, 0.141, 0.7987], ["O", 0.9289, 0.6552, 0.2512], ["O", 0.3442, 0.3108, 0.9874], ["O", 0.0295, 0.2451, 0.8461], ["La", 0.1295, 0.5472, 0.5686], ["La", 0.2994, 0.7936, 0.4526], ["Zn", 0.3778, 0.2988, 0.5984], ["N", 0.8264, 0.9956, 0.5797], ["O", 0.5518, 0.1141, 0.6228], ["O", 0.2692, 0.773, 0.2437], ["O", 0.1876, 0.7458, 0.982], ["O", 0.6255, 0.2985, 0.94], ["La", 0.9915, 0.0183, 0.4674], ["Zn", 0.8599, 0.6405, 0.975], ["La", 0.1602, 0.2463, 0.6914], ["Zn", 0.245, 0.0414, 0.4966], ["O", 0.0222, 0.9342, 0.7762], ["O", 0.8143, 0.2365, 0.1191], ["O", 0.8522, 0.6105, 0.8105], ["Zn", 0.4716, 0.9294, 0.0036], ["N", 0.2817, 0.1908, 0.5262], ["O", 0.1263, 0.1014, 0.3319], ["O", 0.0837, 0.6335, 0.7401], ["O", 0.9016, 0.0147, 0.0148], ["O", 0.4648, 0.349, 0.4736], ["La", 0.4893, 0.7265, 0.7636], ["La", 0.5449, 0.9043, 0.2567], ["La", 0.2473, 0.9944, 0.2204], ["Zn", 0.5965, 0.6547, 0.35], ["O", 0.7086, 0.2453, 0.476], ["O", 0.9153, 0.4743, 0.0222], ["O", 0.8909, 0.0, 0.2921], ["O", 0.7573, 0.4579, 0.2458], ["N", 0.7202, 0.6275, 0.0495], ["O", 0.3371, 0.197, 0.2527], ["La", 0.7243, 0.8393, 0.5072], ["La", 0.9887, 0.13, 0.1724], ["O", 0.7979, 0.3872, 0.697], ["La", 0.3745, 0.4379, 0.8337], ["Zn", 0.3459, 0.7504, 0.9804], ["La", 0.8496, 0.8634, 0.1572], ["Zn", 0.4034, 0.6856, 0.228], ["O", 0.9208, 0.2473, 0.3464], ["O", 0.0944, 0.3167, 0.1803], ["O", 0.9863, 0.4839, 0.4242], ["O", 0.2554, 0.5934, 0.4363]]}, "run_times": ["r²SCAN and HSE06 on the channel's crystal in our DFT code (4 atoms): 11 s on 16 vCPUs (Intel Xeon).", "melt, quench and vibrations of the glass with PET-MAD, 6 runs (98 atoms): 1,803 to 2,011 s each on 4 vCPUs (AMD EPYC).", "r²SCAN relaxation of the glass in our DFT code, 6 runs (98 atoms): 229 to 930 s each on 16 vCPUs (AMD EPYC, Intel Xeon).", "levels of the glass in our DFT code, once with HSE06 and twice with dielectric-dependent PBE0, 6 runs (98 atoms): 443 to 724 s each on 16 vCPUs (AMD EPYC, Intel Xeon).", "melt and quench of the insulator on the channel with PET-MAD, 10 runs (284 atoms): 761 to 2,189 s each on 16 vCPUs (AMD EPYC, Intel Xeon).", "r²SCAN relaxation of the stack in our DFT code, 10 runs (374 atoms): 537 to 1,206 s each on 16 vCPUs (AMD EPYC, Intel Xeon)."]}